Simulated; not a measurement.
{"series": "Adatoms on two layers of pseudomorphic Ni on Cu(100)", "what_changes": "the adatom", "about": "These values are gathered from the members' own records, and the series may have further members that aren't given here. A pair of members is compared in the methods that have both. The methods disagree on it if two put it in opposite orders, each by more than any stated margin, and it's otherwise too close to tell if one is within that margin. Signs are counted likewise. A percentage is null where the mean size is within the margin. Agreement between methods doesn't show that they're right.", "quantities": [{"quantity": "barrier for hopping, in the easiest direction, in eV", "methods_and_checks": ["Plane-wave PAW in the DFT code. Sites and paths were searched on a learned potential that was corrected to each member's first method, and were converged in every semilocal one, while any hybrid's values are single points. A barrier for hopping is the highest saddle on the lowest route that was found from the adatom's lowest site to a copy of it, less that site's energy. On flat faces, mostly of metals, r²SCAN+rVV10's barriers have a median error of 26% against 87 measurements, which misses our mark of 20%. No strained, capped, alloyed or partly covered metal was among them."], "members": [{"member": "Co", "PBEsol": 0.868, "r²SCAN+rVV10": 0.773, "RPBE": 0.742}, {"member": "Ni", "PBEsol": 0.819, "r²SCAN+rVV10": 0.814, "RPBE": 0.714}, {"member": "Cu", "PBEsol": 0.647, "r²SCAN+rVV10": 0.625, "RPBE": 0.528}, {"member": "Ru", "PBEsol": 0.949, "r²SCAN+rVV10": 0.826, "RPBE": 0.817}], "agreement": {"margin": 0.02, "all methods": {"on_each_member's_sign": {"agree": 4, "disagree": 0}, "on_each_pair's_order": {"agree": 4, "disagree": 1, "too_close_to_tell": 1}}, "r²SCAN+rVV10 against PBEsol": {"on_each_member's_sign": {"agree": 4, "disagree": 0}, "on_each_pair's_order": {"agree": 4, "disagree": 1, "too_close_to_tell": 1}, "mean_difference": -0.0612, "mean_absolute_difference_as_percent_of_the_mean_size": 7.5, "mean_absolute_difference_in_changes_between_members_as_percent_of_their_mean_size": 44.7}, "RPBE against PBEsol": {"on_each_member's_sign": {"agree": 4, "disagree": 0}, "on_each_pair's_order": {"agree": 6, "disagree": 0}, "mean_difference": -0.12, "mean_absolute_difference_as_percent_of_the_mean_size": 14.7, "mean_absolute_difference_in_changes_between_members_as_percent_of_their_mean_size": 9.2}}}, {"quantity": "barrier for exchange with a surface atom, in eV", "methods_and_checks": ["Plane-wave PAW in the DFT code. Sites and paths were searched on a learned potential that was corrected to each member's first method, and were converged in every semilocal one, while any hybrid's values are single points. In an exchange the adatom takes a surface atom's place, and that atom becomes the adatom. On flat faces, mostly of metals, r²SCAN+rVV10's barriers have a median error of 26% against 87 measurements, which misses our mark of 20%. No strained, capped, alloyed or partly covered metal was among them."], "members": [{"member": "Co", "PBEsol": 0.685, "r²SCAN+rVV10": 0.963, "RPBE": 0.61}, {"member": "Ni", "PBEsol": 0.752, "r²SCAN+rVV10": 0.871, "RPBE": 0.67}, {"member": "Cu", "PBEsol": 1.029, "r²SCAN+rVV10": 1.029, "RPBE": 0.913}, {"member": "Ru", "PBEsol": 0.679, "r²SCAN+rVV10": 0.872, "RPBE": 0.637}], "agreement": {"margin": 0.02, "all methods": {"on_each_member's_sign": {"agree": 4, "disagree": 0}, "on_each_pair's_order": {"agree": 3, "disagree": 2, "too_close_to_tell": 1}}, "r²SCAN+rVV10 against PBEsol": {"on_each_member's_sign": {"agree": 4, "disagree": 0}, "on_each_pair's_order": {"agree": 3, "disagree": 1, "too_close_to_tell": 2}, "mean_difference": 0.147, "mean_absolute_difference_as_percent_of_the_mean_size": 18.8, "mean_absolute_difference_in_changes_between_members_as_percent_of_their_mean_size": 81.3}, "RPBE against PBEsol": {"on_each_member's_sign": {"agree": 4, "disagree": 0}, "on_each_pair's_order": {"agree": 5, "disagree": 0, "too_close_to_tell": 1}, "mean_difference": -0.0787, "mean_absolute_difference_as_percent_of_the_mean_size": 10.0, "mean_absolute_difference_in_changes_between_members_as_percent_of_their_mean_size": 20.5}}}, {"quantity": "adsorption energy, in eV", "methods_and_checks": ["Plane-wave PAW in the DFT code. Sites and paths were searched on a learned potential that was corrected to each member's first method, and were converged in every semilocal one, while any hybrid's values are single points. An adsorption energy is from the clean slab and the free atom, and is negative where the atom binds. Against 26 measured adsorption energies of metal atoms, nearly all on metals, r²SCAN+rVV10's median error is 26% (0.53 eV; always guessing the measured median gives 15%), and it binds too strongly in 21. That misses our mark of 10%."], "members": [{"member": "Co", "PBEsol": -4.873, "r²SCAN+rVV10": -4.27, "RPBE": -3.585}, {"member": "Ni", "PBEsol": -4.68, "r²SCAN+rVV10": -4.205, "RPBE": -3.54}, {"member": "Cu", "PBEsol": -3.728, "r²SCAN+rVV10": -3.762, "RPBE": -2.832}, {"member": "Ru", "PBEsol": -5.989, "r²SCAN+rVV10": -5.364, "RPBE": -4.577}], "agreement": {"margin": 0.02, "all methods": {"on_each_member's_sign": {"agree": 4, "disagree": 0}, "on_each_pair's_order": {"agree": 6, "disagree": 0}}, "r²SCAN+rVV10 against PBEsol": {"on_each_member's_sign": {"agree": 4, "disagree": 0}, "on_each_pair's_order": {"agree": 6, "disagree": 0}, "mean_difference": 0.417, "mean_absolute_difference_as_percent_of_the_mean_size": 9.0, "mean_absolute_difference_in_changes_between_members_as_percent_of_their_mean_size": 30.2}, "RPBE against PBEsol": {"on_each_member's_sign": {"agree": 4, "disagree": 0}, "on_each_pair's_order": {"agree": 6, "disagree": 0}, "mean_difference": 1.18, "mean_absolute_difference_as_percent_of_the_mean_size": 24.6, "mean_absolute_difference_in_changes_between_members_as_percent_of_their_mean_size": 24.3}}}]}